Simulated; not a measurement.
{"formula": "ZrSbSe", "space_group": "Immm", "property": "Mössbauer parameters", "of": {"nucleus": "121Sb"}, "method": {"name": "r²SCAN", "program": "dft", "known_error": "In our tests its isomer shifts missed 16 measured ones by 0.5 mm/s on average, and its quadrupole couplings missed 83 measured ones of various elements, three of them Sb's, by 10% in the median."}, "notes": ["The parameters are for atoms at rest. Velocities are for the γ ray of 37.13 keV. The coupling is eQVzz, for the ground level's tabulated quadrupole moment Q of −543 mb (Stone, IAEA, INDC(NDS)-0833, 2021).", "The isomer shift is against InSb, from the density at the nucleus by a straight line that is fitted to the measured shifts of 16 sites. In our tests that line put InSb itself at +0.47 mm/s, and not at zero. How well it ranks similar crystals hasn't been tested.", "Spin–orbit coupling is left out, which can move the gradients at and beside Sb. In our tests it moved some heavy elements' by next to nothing, and Bi's in Bi₂Se₃ by over half."], "structure": {"cell": {"a": 3.822, "b": 5.65, "c": 13.109}, "sites": [["Zr", "4i", 0, 0, 0.3596], ["Sb", "4g", 0, 0.2429, 0], ["Se", "4j", 0.5, 0, 0.2108]], "relaxed_in": "r²SCAN", "starting_structure": "a calculated one from the Alexandria database"}, "values": {"sites": {"Sb": {"isomer_shift_mm_per_s": 0.02, "quadrupole_coupling_mm_per_s": -10.96, "Vzz_1e21_V_per_m2": 25.0, "asymmetry": 0.57, "Vzz_axis": "along b (towards a neighbouring Sb)"}}}, "ground_state": {"method": "r²SCAN", "program": "dft", "energy_above_hull_meV_per_atom": 31, "magnetic_order": "none"}, "notes_on_the_results": {"notes": ["By Löwdin's projections, Sb's valence shell holds 1.60 s and 3.49 p electrons, of which the p orbital along the axis of Vzz holds 0.97 electrons, and the two across it 1.26 each on average. These counts move charge from anions to cations, so they compare only between sites with like neighbours, and to about 0.03 electron. In our tests such counts followed large changes of a gradient, but not always those of about 10%. In a few test crystals an s electron was worth about −19 mm/s of shift, and a p electron +1."]}, "run_times": {"this_property": ["r²SCAN single point with electric field gradients (6 atoms, 3,000 k-points): 16 s on 16 vCPUs (AMD EPYC).", "r²SCAN single point with electric field gradients (6 atoms, 1,296 k-points): 24 s on 4 vCPUs (AMD EPYC).", "r²SCAN single point (6 atoms, 648 k-points): 24 s on 4 vCPUs (AMD EPYC).", "Together these used 7.5 vCPU-minutes."]}}